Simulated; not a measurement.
{"formula": "Hf2CoCuGe2", "space_group": "P3m1", "property": "Bader charges", "method": {"name": "r²SCAN, with Bader's analysis of the density", "program": "our DFT code", "known_error": "In our tests on over 100 crystals, our DFT code's and VASP's mean charges of an element differed by 0.01 e in the median, and by about 0.3 e at most, in perchlorates, where our DFT code's match a calculation with all the electrons."}, "notes": ["A Bader charge is not an oxidation state: in a salt it's usually smaller, and in an alloy it also counts how the atoms share the space.", "Our own script averages the atoms' charges, and gives any maximum of the density on a bond between two like atoms of a non-metal or metalloid to those atoms.", "Electrons between the atoms, as in an electride, count as an atom's unless the density has a maximum there.", "The values leave out spin–orbit coupling.", "The remaining notes are on the crystal's structure and ground state.", "r²SCAN puts the magnetic metals Cr, Fe and Co too low in energy beside many of their compounds, so one that has been made can seem unstable, most of all where that element is among its competing phases."], "structure": {"cell": {"a": 4.09, "c": 6.483}, "sites": [["Hf", "1a", 0, 0, 0], ["Hf", "1a", 0, 0, 0.4819], ["Co", "1b", "1/3", "2/3", 0.1553], ["Cu", "1c", "2/3", "1/3", 0.6715], ["Ge", "1b", "1/3", "2/3", 0.7639], ["Ge", "1c", "2/3", "1/3", 0.2512]], "relaxed_in": "r²SCAN", "starting_structure": "a calculated one, made by putting other elements into a structure from the Materials Project or the Crystallography Open Database and relaxing it with the learned potential PET-OMat"}, "values": {"mean_charges_e": {"Hf": 1.58, "Co": -0.79, "Cu": -0.55, "Ge": -0.91}, "mean_basin_volumes_Å3": {"Hf": 13.8, "Co": 14.6, "Cu": 14.3, "Ge": 18.7}}, "ground_state": {"method": "r²SCAN", "program": "our DFT code", "energy_above_hull_meV_per_atom": 13, "magnetic_order": "none"}, "run_times": {"this_property": ["Our DFT code, r²SCAN single point with Bader charges (6 atoms, 1,125 k-points): 51 s on 4 vCPUs (AMD EPYC)."]}}